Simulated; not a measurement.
{"formula": "Dy3SnC", "space_group": "Pm-3m", "property": "Mössbauer parameters", "of": {"nucleus": "119Sn"}, "method": {"name": "r²SCAN", "program": "our DFT code", "known_error": "In our tests its isomer shifts missed 27 measured ones by 0.12 mm/s on average, and its splittings were typically a quarter off, and too large for tin(II)."}, "notes": ["The parameters are for atoms at rest. Velocities are for the γ ray of 23.87 keV.", "The isomer shift is against CaSnO₃ or SnO₂, from the density at the nucleus by a straight line that is fitted to the measured shifts of 27 sites. How well it ranks similar crystals hasn't been tested. Any hyperfine field from the 4f moments of Dy is left out.", "The values leave out spin–orbit coupling.", "The remaining notes are on the crystal's structure and ground state.", "Dy is calculated as trivalent, with its 4f electrons held in the core, so their moment and levels are left out. Its PAW file is pslibrary's, regenerated with an added f projector that was set by agreement with VASP.", "The ground state's values with spin–orbit coupling are our DFT code's without it, plus the changes that VASP finds in r²SCAN, since our DFT code can't add it with our PAW files that hold 4f electrons in the core."], "structure": {"cell": {"a": 4.87}, "sites": [["Dy", "3c", 0, 0.5, 0.5], ["Sn", "1a", 0, 0, 0], ["C", "1b", 0.5, 0.5, 0.5]], "relaxed_in": "r²SCAN", "starting_structure": "a calculated one from the Materials Project"}, "values": {"sites": {"Sn": {"isomer_shift_mm_per_s": 1.63, "quadrupole_splitting_mm_per_s": 0}}}, "ground_state": {"method": "r²SCAN", "program": "our DFT code", "energy_above_hull_meV_per_atom": 0, "magnetic_order_without_4f_moments": "none"}, "notes_on_the_results": {"notes": ["By Löwdin's projections, Sn's valence shell holds 1.35 s and 3.25 p electrons. These counts move charge from anions to cations, so they compare only between sites with like neighbours, and to about 0.03 electron. In a few test crystals an s electron was worth about +3.6 mm/s of shift, and a p electron −0.4."]}, "run_times": {"this_property": ["Our DFT code, r²SCAN single point with electric field gradients, 2 runs (5 atoms): 7 s (13×13×13 k-mesh) and 11 s (3,456 k-points) on 4 vCPUs (AMD EPYC).", "Our DFT code, r²SCAN single point (5 atoms, 686 k-points): 5 s on 4 vCPUs (AMD EPYC).", "Together these used 92 vCPU-seconds."]}}